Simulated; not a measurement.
{"formula": "MgAl2O4", "space_group": "Fd-3m", "property": "a first look at the mean thermal expansion and, from orthorhombic up, each axis's", "method": {"name": "quasi-harmonic phonons in a learned potential, starting from the crystal as relaxed in r²SCAN", "program": "the learned potential PET-OMAD", "settings": {"potential": "PET-OMAD"}, "run_in": "PET-OMAD", "by_quantity": ["bulk modulus: PET-OMAD, Reuss's bound at 300 K, on a structure that the potential relaxed and DFT didn't", "Grüneisen parameter, linear thermal expansion: PET-OMAD, quasi-harmonic to first order, on a structure that the potential relaxed and DFT didn't, at 300 K", "heat capacity: PET-OMAD, quasi-harmonic to first order, at constant pressure, on a structure that the potential relaxed and DFT didn't, at 300 K", "mean linear thermal expansion: PET-OMAD, quasi-harmonic to first order, on a structure that the potential relaxed and DFT didn't"], "in_general": "The potential, not DFT, relaxes the crystal, whose phonons are calculated with it pulled and pushed. Grüneisen's relation gives the expansion, at the volume of 0 K. A potential's phonons can change erratically with strain. Which axis expands most is often wrong. The potential gives the forces and stresses. Our own scripts relax the crystal and take its compliance and force constants by finite differences, phonopy interpolates those, and the scripts sum over the modes.", "caveats": ["This first-order formula was chosen here over the full quasi-harmonic one because it matched measured expansions better, and this crystal may have been among those compared."]}, "values": {"mean_linear_thermal_expansion_at_300_K_by_a_learned_potential_in_10⁻⁶/K": 6.1, "mean_linear_thermal_expansion_from_300_to_1000_K_by_a_learned_potential_in_10⁻⁶/K": 8.3, "mean_Grüneisen_parameter_at_300_K_by_a_learned_potential": 1.13, "thermal_pressure_coefficient_at_300_K_by_a_learned_potential_in_MPa/K": 3.31, "Reuss_bulk_modulus_at_300_K_by_a_learned_potential_in_GPa": "177.9 (and 185.4 at 0 K without vibrations)", "heat_capacity_at_constant_pressure_at_300_K_by_a_learned_potential_in_J/(K·mol_of_atoms)": 17.1, "thermal_expansion_along_a_at_300_K_by_a_learned_potential_in_10⁻⁶/K": 6.1, "thermal_expansion_along_b_at_300_K_by_a_learned_potential_in_10⁻⁶/K": 6.1, "thermal_expansion_along_c_at_300_K_by_a_learned_potential_in_10⁻⁶/K": 6.1}, "structure": {"origin_choice": 2, "cell": {"a": 8.084}, "sites": [["Mg", "8a", 0.125, 0.125, 0.125], ["Al", "16d", 0.5, 0.5, 0.5], ["O", "32e", 0.2636, 0.2636, 0.2636]], "relaxed_in": "r²SCAN", "starting_structure": "a measured one from the Crystallography Open Database"}, "notes_on_the_results": {"notes": ["Thermal expansion, quasi-harmonic to first order, in the learned potential PET-OMAD, which learned PBEsol. The potential itself relaxed the crystal, to 9.53 Å³ per atom, and every value here is for that structure, which DFT didn't relax. The phonons are on a dense mesh, with the crystal pulled and pushed a little. It leaves out electrons, spins, defects, melting and other changes of phase, and any anharmonicity beyond the modes' shift with strain.", "At 300 K the mean linear coefficient is 6.1 × 10⁻⁶/K. The mean coefficient is 0.8 at 100 K, 3.9 at 200 K, 7.4 at 400 K, 8.0 at 500 K, 8.7 at 700 K, 9.1 at 1000 K and 9.3 at 1300 K, and averages 8.3 from 300 to 1000 K. The modes and the stiffness are kept as at 0 K, so a real crystal's coefficient usually rises further when hot.", "At 300 K the coefficient is the mean Grüneisen parameter, 1.13, times the heat capacity, 2.93 J/(K cm³), over three times the bulk modulus, 179.4 GPa by Reuss's bound, all at the volume that zero-point motion gives at 0 K. The first two multiply to the thermal pressure coefficient, by which the pressure rises at fixed volume: 3.31 MPa/K.", "The lowest third of the modes, at 275 cm⁻¹ on average and with 38% of their kinetic energy on O, have a Grüneisen parameter of 0.68, and add 1.6 × 10⁻⁶/K to the mean coefficient. For the middle third (442 cm⁻¹, 58% on O) those are 1.53 and 2.8, and for the highest (635 cm⁻¹, 76% on O) 1.34 and 1.7.", "Zero-point motion changes the static crystal's volume by +0.99%, and warming to 300 K by a further +0.23%. That takes the bulk modulus from the static crystal's 185.4 GPa to 177.9. The heat capacity at 300 K is 17.0 J/(K·mol of atoms) at constant volume, and 17.1 at constant pressure."]}, "run_times": {"this_calculation": ["The learned potential PET-OMAD, relaxation (14 atoms): 10 s on 4 vCPUs (AMD EPYC).", "The learned potential PET-OMAD, relaxation, and quasi-harmonic phonons in supercells (14-atom unit cell): 62 s on 4 vCPUs (AMD EPYC).", "Together these used 4.8 vCPU-minutes."]}}